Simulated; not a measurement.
{"material": "amorphous SiO₂/largely crystalline HfO₂ with an oxide layer of 75% Sr and 25% Sn", "family": "dipole layers between amorphous silica and largely crystalline hafnia", "design": {"dopant": "Sr", "codopant": "Sn", "share": 25}, "added_cations_1e14_per_cm2": {"Sn": 1.81, "Sr": 5.44}, "method": "Learned potentials made this structure. NEP89 quenched the two films, and PET-MAD relaxed them, and then, with every mass set to 25 u, melted the middle of the stack at 5000 K, held it at 3200 K for 4.5 ps, cooled it to 1400 K in 9 ps and then to 100 K, and relaxed it. r²SCAN at 500 eV (PAW, Γ point, dipole correction) then relaxed it for up to 12 steps, towards 0.12 eV/Å. Atoms tagged 0 stayed where the potentials put them, and those tagged 2 moved as one body. The undoped stacks' and crystalline oxides' values were calculated beforehand in the DFT code, with the same PAW files. A threshold shift is the vacuum step of a blank, which is the same stack with a layer of HfO₂, less this stack's.", "check_against_measurements": "This method missed its check: for six elements, differences between mean shifts were 0.32 V off, where 0.25 was allowed and predicting no change gives 0.44. That supports a large change's direction, and not its size. The other quantities are unchecked. No measured shift was compared for Sn. Measured with Sr alone, in other stacks: the most negative of five caps of unknown dose (Kirsch et al., Applied Physics Letters, 2008), whose shifts were 0.25 to 0.6 V in size (Sivasubramani et al., VLSI Symposium 2007).", "limits": "There is no silicon channel, gate metal or fixed charge, and the layer was put at the interface by hand. The potentials have no explicit long-range electrostatics. PET-MAD's energies favour large dipoles more than r²SCAN's do, so it probably exaggerates differences between layers. The slab's free faces can set its gap. The melt's height is fixed by an assumed volume for each oxide, which the added thickness mostly repeats.", "note": "This is one small glass. Its step scatters from glass to glass by 0.6 to 1.2 V, depending on the layer, so only the mean of many is a prediction. A state's shares are as the DFT code divides it among the atoms, and another division would give other shares.", "zero_of_the_shifts": "The blank only adds HfO₂ to HfO₂, which should shift nothing, yet its vacuum step lies 0.26 ± 0.05 V from that of the stack with no layer, for an unknown cause. So the zero of these shifts is unsure by about that much, and those from the blank were mostly more negative than the measured ones.", "threshold_shift_of_all_cells_V": {"mean": -0.89, "standard_error": 0.088, "cells": 121, "mean_from_the_stack_with_no_layer": -0.623}, "r2SCAN": {"vacuum_step_hafnia_less_silica_eV": -1.103, "slab_gap_eV": 3.217, "highest_filled_state_shares": {"Si": 0.0, "O": 0.95, "Hf": 0.05, "Sn": 0.0, "Sr": 0.0}, "lowest_empty_state_shares": {"Si": 0.03, "O": 0.54, "Hf": 0.06, "Sn": 0.32, "Sr": 0.04}, "threshold_shift_V": -0.441, "largest_force_left_eV_per_angstrom": 0.092, "dopants": {"Sn": {"effective_coordination_number": 4.81, "oxygen_bond_angstrom": 2.032, "share_of_its_oxygens_on_Si": 0.5, "share_of_its_oxygens_on_Hf": 0.4}, "Sr": {"effective_coordination_number": 5.36, "oxygen_bond_angstrom": 2.573, "share_of_its_oxygens_on_Si": 0.58, "share_of_its_oxygens_on_Hf": 0.52}}, "Si_O_Si_bridges": 41, "oxygens_on_one_Si": 14, "O_O_bonds": 0}, "structure_from_the_learned_potentials": {"cell_angstrom": [10.5, 10.5, 29.0], "elements": "Si O Si Si Si O O O O Si O O Si O O O O O Si O O Si O O Si Si O Si O Si O O O O Si O O Si O Si O O O Si Si O Si Si Si O Si O O O Si O O O O O O O O Si O O O O O Si O O Hf O Hf O O O O O O Hf O O O Hf Hf O Hf O O Hf Hf Hf O O Hf O Hf O O Hf Hf Hf O Hf O O O Hf O O Hf Hf Hf O O O O O O Hf O O Hf O O O O O O O O O O Hf O O Hf Hf O O O O Sn Sr O O O Sr O Sn O O Sr O Sr O Sr O O Sr", "tags": "000010011100010000011100110110011101101110000110110000111001101111001000221212122212212122222111211121122122221122122121122111222221111112111111111111111111111111", "positions_angstrom": [[8.664, 9.329, 6.179], [10.185, 8.838, 6.118], [7.684, 6.596, 6.032], [7.259, 2.282, 8.458], [7.667, 8.334, 11.611], [2.057, 10.131, 6.1], [5.978, 1.662, 7.664], [2.682, 5.93, 11.693], [3.466, 8.343, 11.911], [2.836, 2.446, 9.007], [9.453, 3.037, 5.185], [3.985, 9.291, 7.575], [4.941, 5.082, 6.205], [9.812, 9.734, 9.58], [10.035, 4.465, 7.434], [1.264, 8.725, 8.164], [8.048, 9.364, 7.699], [1.68, 3.224, 8.231], [7.469, 8.053, 8.498], [4.698, 0.111, 12.504], [3.474, 7.454, 9.5], [5.064, 0.565, 14.029], [6.226, 5.941, 5.689], [8.746, 0.332, 5.568], [5.311, 4.49, 9.234], [2.619, 7.288, 10.904], [8.416, 2.32, 7.342], [8.944, 0.317, 10.424], [4.199, 3.266, 9.31], [5.539, 1.998, 6.118], [4.389, 0.881, 5.848], [8.304, 7.115, 12.43], [1.668, 10.266, 10.392], [7.876, 1.281, 9.655], [3.386, 0.126, 6.889], [2.153, 2.246, 10.492], [0.36, 4.9, 9.825], [2.026, 5.938, 6.052], [8.195, 9.914, 11.59], [4.745, 9.298, 11.612], [6.84, 3.711, 9.066], [6.88, 1.986, 5.195], [7.811, 8.13, 5.43], [4.512, 8.522, 8.876], [0.859, 4.606, 8.348], [10.08, 1.296, 11.124], [1.251, 1.106, 11.181], [1.22, 8.806, 6.542], [5.503, 3.536, 14.327], [5.572, 5.389, 10.5], [9.922, 4.499, 5.805], [8.8, 5.603, 5.41], [1.813, 5.718, 7.653], [5.887, 7.891, 8.358], [3.38, 8.617, 16.312], [1.614, 1.258, 12.723], [7.904, 7.852, 10.039], [4.932, 5.23, 7.808], [3.539, 5.602, 5.587], [5.965, 10.002, 14.812], [2.529, 7.604, 17.289], [0.9, 5.006, 5.289], [4.843, 9.633, 10.036], [0.811, 9.103, 9.648], [1.09, 7.82, 10.599], [8.738, 4.269, 15.649], [4.967, 3.49, 5.894], [1.839, 7.519, 5.799], [6.16, 7.17, 17.84], [8.409, 1.913, 5.771], [7.998, 6.759, 7.646], [3.024, 1.074, 8.133], [6.256, 5.296, 22.289], [7.367, 3.546, 21.999], [6.887, 0.194, 19.103], [10.089, 0.044, 21.801], [3.727, 2.362, 19.286], [7.698, 1.797, 23.813], [0.888, 1.846, 20.089], [4.889, 1.793, 23.765], [10.088, 3.539, 21.797], [3.591, 0.043, 23.388], [1.862, 3.523, 17.489], [2.119, 0.042, 21.996], [7.369, 0.048, 21.999], [6.218, 8.34, 16.12], [1.004, 1.793, 22.278], [6.173, 1.75, 20.267], [1.006, 8.793, 22.281], [2.447, 8.794, 23.81], [2.446, 1.796, 23.804], [8.844, 3.543, 23.386], [1.006, 5.292, 22.279], [2.151, 3.592, 19.398], [7.174, 6.995, 15.018], [6.27, 1.476, 17.716], [6.256, 8.797, 22.287], [9.424, 4.544, 12.901], [10.4, 6.943, 19.59], [0.882, 5.563, 15.16], [4.84, 0.046, 21.805], [5.269, 3.589, 19.753], [7.5, 2.945, 16.921], [8.843, 0.046, 23.388], [7.7, 5.294, 23.815], [10.489, 0.091, 19.614], [10.141, 1.794, 23.757], [4.89, 5.295, 23.764], [2.118, 7.043, 21.997], [6.253, 1.796, 22.288], [5.815, 3.484, 15.944], [8.776, 5.631, 19.801], [3.592, 7.042, 23.389], [3.589, 3.543, 23.388], [7.211, 7.102, 19.473], [10.086, 7.042, 21.797], [4.89, 8.793, 23.76], [8.898, 8.202, 19.285], [2.447, 5.293, 23.81], [9.623, 3.377, 17.99], [6.286, 8.843, 20.077], [8.846, 7.044, 23.389], [7.7, 8.8, 23.814], [0.916, 8.742, 20.099], [8.967, 3.683, 19.776], [6.113, 5.478, 20.241], [4.838, 7.044, 21.804], [10.142, 5.292, 23.754], [4.838, 3.544, 21.805], [2.119, 3.545, 21.992], [10.142, 8.789, 23.757], [0.194, 6.226, 17.725], [9.691, 8.238, 15.873], [7.474, 9.613, 17.282], [3.672, 4.883, 19.434], [0.818, 7.26, 16.189], [0.911, 5.15, 20.171], [7.368, 7.047, 22.004], [9.258, 10.139, 16.359], [0.298, 4.002, 16.342], [7.19, 3.664, 18.832], [10.187, 0.104, 14.565], [8.448, 1.502, 16.004], [3.609, 0.926, 14.76], [1.582, 0.62, 14.6], [8.683, 5.287, 10.556], [4.06, 4.054, 13.892], [0.869, 2.565, 15.052], [2.071, 9.24, 15.459], [4.012, 1.564, 17.072], [6.634, 4.481, 13.585], [8.254, 5.618, 14.102], [8.681, 0.931, 19.443], [4.347, 9.55, 17.207], [8.934, 2.14, 13.739], [5.88, 1.982, 13.846], [3.909, 7.291, 19.421], [6.071, 8.391, 11.978], [4.887, 6.149, 12.8], [4.38, 7.76, 15.36], [0.191, 10.434, 17.664], [1.697, 4.18, 12.922]]}, "structure_after_r2SCAN": {"cell_angstrom": [10.5, 10.5, 29.0], "elements": "Si O Si Si Si O O O O Si O O Si O O O O O Si O O Si O O Si Si O Si O Si O O O O Si O O Si O Si O O O Si Si O Si Si Si O Si O O O Si O O O O O O O O Si O O O O O Si O O Hf O Hf O O O O O O Hf O O O Hf Hf O Hf O O Hf Hf Hf O O Hf O Hf O O Hf Hf Hf O Hf O O O Hf O O Hf Hf Hf O O O O O O Hf O O Hf O O O O O O O O O O Hf O O Hf Hf O O O O Sn Sr O O O Sr O Sn O O Sr O Sr O Sr O O Sr", "tags": "000010011100010000011100110110011101101110000110110000111001101111001000221212122212212122222111211121122122221122122121122111222221111112111111111111111111111111", "positions_angstrom": [[8.664, 9.329, 6.179], [10.185, 8.838, 6.118], [7.684, 6.596, 6.032], [7.259, 2.282, 8.458], [7.685, 8.383, 11.602], [2.057, 10.131, 6.1], [5.978, 1.662, 7.664], [2.708, 5.993, 11.7], [3.477, 8.416, 11.894], [2.859, 2.46, 8.984], [9.453, 3.037, 5.185], [3.985, 9.291, 7.575], [4.941, 5.082, 6.205], [9.821, 9.756, 9.56], [10.035, 4.465, 7.434], [1.264, 8.725, 8.164], [8.048, 9.364, 7.699], [1.68, 3.224, 8.231], [7.469, 8.053, 8.498], [4.72, 0.217, 12.397], [3.464, 7.475, 9.502], [5.072, 0.66, 13.927], [6.226, 5.941, 5.689], [8.746, 0.332, 5.568], [5.324, 4.5, 9.231], [2.624, 7.344, 10.912], [8.416, 2.32, 7.342], [8.966, 0.343, 10.405], [4.225, 3.267, 9.291], [5.539, 1.998, 6.118], [4.389, 0.881, 5.848], [8.356, 7.174, 12.398], [1.681, 10.293, 10.355], [7.873, 1.289, 9.652], [3.386, 0.126, 6.889], [2.188, 2.271, 10.467], [0.374, 4.9, 9.827], [2.026, 5.938, 6.052], [8.232, 9.952, 11.583], [4.764, 9.357, 11.582], [6.848, 3.719, 9.052], [6.88, 1.986, 5.195], [7.811, 8.13, 5.43], [4.512, 8.522, 8.876], [0.859, 4.606, 8.348], [10.107, 1.335, 11.07], [1.275, 1.136, 11.138], [1.22, 8.806, 6.542], [5.534, 3.624, 14.24], [5.59, 5.418, 10.482], [9.922, 4.499, 5.805], [8.8, 5.603, 5.41], [1.813, 5.718, 7.653], [5.887, 7.891, 8.358], [3.402, 8.691, 16.162], [1.644, 1.295, 12.667], [7.906, 7.889, 10.034], [4.932, 5.23, 7.808], [3.539, 5.602, 5.587], [5.983, 10.084, 14.674], [2.546, 7.69, 17.138], [0.9, 5.006, 5.289], [4.864, 9.651, 10.003], [0.816, 9.123, 9.64], [1.089, 7.858, 10.614], [8.78, 4.365, 15.541], [4.967, 3.49, 5.894], [1.839, 7.519, 5.799], [6.188, 7.276, 17.697], [8.409, 1.913, 5.771], [7.998, 6.759, 7.646], [3.024, 1.074, 8.133], [6.344, 5.434, 22.1], [7.456, 3.684, 21.809], [6.949, 0.305, 18.946], [10.177, 0.182, 21.612], [3.794, 2.478, 19.158], [7.786, 1.935, 23.623], [0.969, 1.976, 19.903], [4.978, 1.931, 23.575], [10.176, 3.677, 21.607], [3.68, 0.181, 23.198], [1.95, 3.652, 17.326], [2.208, 0.18, 21.806], [7.458, 0.186, 21.81], [6.244, 8.43, 15.978], [1.092, 1.931, 22.088], [6.272, 1.88, 20.089], [1.094, 8.931, 22.091], [2.536, 8.932, 23.621], [2.535, 1.934, 23.614], [8.932, 3.681, 23.196], [1.094, 5.43, 22.09], [2.234, 3.722, 19.234], [7.196, 7.075, 14.902], [6.308, 1.595, 17.573], [6.345, 8.935, 22.098], [9.422, 4.579, 12.797], [10.482, 7.086, 19.396], [0.894, 5.64, 14.976], [4.928, 0.184, 21.615], [5.354, 3.712, 19.564], [7.57, 3.04, 16.802], [8.931, 0.184, 23.198], [7.788, 5.432, 23.625], [10.584, 0.22, 19.427], [10.23, 1.932, 23.568], [4.978, 5.433, 23.574], [2.206, 7.181, 21.807], [6.342, 1.934, 22.099], [5.871, 3.606, 15.846], [8.859, 5.777, 19.632], [3.68, 7.18, 23.199], [3.678, 3.681, 23.198], [7.289, 7.228, 19.298], [10.175, 7.18, 21.608], [4.978, 8.931, 23.571], [8.981, 8.332, 19.068], [2.535, 5.431, 23.62], [9.708, 3.48, 17.85], [6.37, 8.964, 19.907], [8.934, 7.182, 23.199], [7.788, 8.938, 23.625], [1.0, 8.873, 19.912], [9.066, 3.844, 19.63], [6.202, 5.606, 20.052], [4.927, 7.182, 21.615], [10.23, 5.429, 23.564], [4.927, 3.682, 21.616], [2.207, 3.683, 21.803], [10.23, 8.927, 23.567], [0.232, 6.31, 17.533], [9.732, 8.327, 15.723], [7.503, 9.708, 17.12], [3.756, 5.002, 19.254], [0.857, 7.34, 15.993], [0.977, 5.278, 19.98], [7.456, 7.185, 21.815], [9.31, 10.224, 16.235], [0.36, 4.108, 16.218], [7.297, 3.778, 18.697], [10.198, 0.181, 14.43], [8.494, 1.585, 15.887], [3.622, 1.0, 14.661], [1.587, 0.693, 14.532], [8.678, 5.319, 10.516], [4.083, 4.128, 13.83], [0.901, 2.624, 14.964], [2.102, 9.302, 15.289], [4.052, 1.673, 16.947], [6.66, 4.559, 13.481], [8.28, 5.677, 14.007], [8.764, 0.997, 19.22], [4.364, 9.63, 17.054], [8.929, 2.213, 13.618], [5.904, 2.069, 13.769], [3.992, 7.395, 19.223], [6.092, 8.456, 11.969], [4.897, 6.237, 12.797], [4.405, 7.826, 15.218], [0.302, 10.554, 17.474], [1.703, 4.212, 12.819]]}, "run_times": ["melt and quench of 2 cells with the learned potential PET-MAD, 64 runs (162 atoms): 2,131 to 4,715 s each on 4 vCPUs (AMD EPYC, Intel Xeon).", "r²SCAN relaxation, 127 runs (162 atoms): 116 to 2,075 s each on 16 vCPUs (AMD EPYC, Intel Xeon).", "HSE06 single point, 3 runs (162 atoms): 518 to 958 s each on 16 vCPUs (AMD EPYC)."]}